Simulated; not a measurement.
{"formula": "C10H6Cu2N4", "space_group": "C2/c", "property": "Bader charges", "method": {"name": "r²SCAN+rVV10, with Bader's analysis of the density", "program": "our DFT code", "known_error": "In our tests on over 100 crystals, our DFT code's and VASP's mean charges of an element differed by 0.01 e in the median, and by about 0.3 e at most, in perchlorates, where our DFT code's match a calculation with all the electrons."}, "notes": ["Sites are numbered by element in the order of the structure's list, and are given only where an element's atoms differ by 0.05 e or more.", "A Bader charge is not an oxidation state: in a salt it's usually smaller, and in an alloy it also counts how the atoms share the space.", "Our own script averages the atoms' charges, and gives any maximum of the density on a bond between two like atoms of a non-metal or metalloid to those atoms.", "The remaining notes are on the crystal's structure and ground state.", "The gap in r²SCAN+rVV10 is typically 20 to 30% too narrow, by our tests."], "values": {"mean_charges_e": {"Cu": 0.73, "C": 0.26, "N": -1.16, "H": 0.1}, "charges_of_unlike_sites_e": {"C1": 0.0, "C2": -0.02, "C3": 0.58, "C4": -0.02, "C5": 0.76, "N1": -0.81, "N2": -1.52}, "mean_basin_volumes_Å3": {"Cu": 14.6, "C": 11.0, "N": 15.5, "H": 6.2}}, "structure": {"cell": {"a": 11.923, "b": 10.352, "c": 8.865, "beta": 115.93}, "sites": [["Cu", "8f", 0.1132, 0.0951, 0.4267], ["C", "8f", 0.0476, 0.5, 0.3333], ["C", "8f", 0.0478, 0.2683, 0.8327], ["C", "8f", 0.0879, 0.3779, 0.4086], ["C", "8f", 0.0956, 0.3824, 0.9158], ["C", "8f", 0.1414, 0.0267, 0.6308], ["N", "8f", 0.0445, 0.2677, 0.3315], ["N", "8f", 0.1453, 0.0231, 0.2515], ["H", "8f", 0.0833, 0.1767, 0.8946], ["H", "8f", 0.157, 0.3705, 0.5384], ["H", "8f", 0.1693, 0.3834, 0.043]], "relaxed_in": "r²SCAN+rVV10", "starting_structure": "a measured one from the Crystallography Open Database"}, "ground_state": {"method": "r²SCAN+rVV10", "program": "our DFT code", "energy_above_hull_meV_per_atom": 284, "magnetic_order": "none"}, "notes_on_the_results": {"notes": ["The basins leave out 3% of the cell, where the density is under 0.001 electrons per bohr³.", "The remaining notes are on the crystal's structure and ground state.", "Its volume ends 6% smaller than in the measured structure from which it began. The calculation leaves out thermal and zero-point expansion."]}, "run_times": {"this_property": ["Our DFT code, r²SCAN+rVV10 single point with Bader charges (44 atoms, 100 k-points): 36 s on 16 vCPUs (AMD EPYC)."]}}